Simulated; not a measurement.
{"formula": "SmCo2B2", "space_group": "I4/mmm", "property": "Bader charges", "method": {"name": "r²SCAN, with Bader's analysis of the density", "program": "our DFT code", "known_error": "In our tests on ten compounds of lanthanides with 4f in the core, our DFT code's charge on the lanthanide was 0.03 to 0.08 e higher than VASP's, and no other element's differed by more."}, "notes": ["A Bader charge is not an oxidation state: in a salt it's usually smaller, and in an alloy it also counts how the atoms share the space.", "Our own script averages the atoms' charges, and gives any maximum of the density on a bond between two like atoms of a non-metal or metalloid to those atoms.", "Electrons between the atoms, as in an electride, count as an atom's unless the density has a maximum there.", "The remaining notes are on the crystal's structure and ground state.", "Sm is calculated as trivalent, with its 4f electrons held in the core, so their moment and levels are left out. Its PAW file is pslibrary's, regenerated with an added f projector that was set by agreement with VASP."], "caution": "The crystal's structure or ground state is in some doubt; see the notes after the results.", "structure": {"cell": {"a": 3.552, "c": 9.713}, "sites": [["Sm", "2a", 0, 0, 0], ["Co", "4d", 0, 0.5, 0.25], ["B", "4e", 0, 0, 0.3392]], "relaxed_in": "r²SCAN", "starting_structure": "a calculated one from the Materials Project"}, "values": {"mean_charges_e": {"Sm": 1.61, "Co": -0.19, "B": -0.62}, "mean_basin_volumes_Å3": {"Sm": 16.9, "Co": 11.2, "B": 10.9}}, "ground_state": {"method": "r²SCAN", "program": "our DFT code", "energy_above_hull_meV_per_atom": 0, "magnetic_order_without_4f_moments": "none"}, "notes_on_the_results": {"notes": ["The remaining notes are on the crystal's structure and ground state.", "Learned potentials relaxed some other structures of this formula and put them higher, and DFT didn't calculate them, so one may still be lower."]}, "run_times": {"this_property": ["Our DFT code, r²SCAN single point with Bader charges (5 atoms, 1,600 k-points): 17 s on 4 vCPUs (AMD EPYC)."]}}